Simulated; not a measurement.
{"formula": "Co4AsP3", "space_group": "Pm", "property": "magnetic moments under pressure", "method": {"name": "r²SCAN, from cells of slightly less and more volume with the shape and atoms relaxed, at 0 K", "program": "dft", "known_error": "In our tests of r²SCAN on three strongly magnetic metals, the net moment's fall with pressure was within 12% of the measured one in two of them, but three times too small in YFe₂, and in 29 crystals whose d ln m/d ln V was 1 or more, another meta-GGA found no magnetic order in half, and typically differed by a factor of two in the rest."}, "notes": ["The remaining notes are on the crystal's structure and ground state.", "r²SCAN puts the magnetic metals Cr, Fe and Co too low in energy beside many of their compounds, so one that has been made can seem unstable, most of all where that element is among its competing phases."], "caution": "The crystal's structure or ground state is in some doubt; see the notes after the results.", "structure": {"cell": {"a": 5.063, "b": 3.306, "c": 5.638, "beta": 90.12}, "sites": [["Co", "1a", 0, 0, 0], ["Co", "1a", 0.4925, 0, 0.0872], ["Co", "1b", -0.0015, 0.5, 0.6137], ["Co", "1b", 0.4841, 0.5, 0.5094], ["As", "1a", 0.8015, 0, 0.3855], ["P", "1a", 0.3, 0, 0.7209], ["P", "1b", 0.1965, 0.5, 0.2153], ["P", "1b", 0.6913, 0.5, 0.8827]], "relaxed_in": "r²SCAN", "starting_structure": "a calculated one from the Open Quantum Materials Database"}, "values": {"log_moment_slope_with_log_volume": 1.74, "hydrostatic_bulk_modulus_GPa": 187}, "ground_state": {"method": "r²SCAN", "program": "dft", "energy_above_hull_meV_per_atom": 43, "magnetic_order": "ferromagnetic"}, "notes_on_the_results": {"notes": ["With 2% less and more volume (steps of 0.02 in ln V), and the shape and atoms relaxed, in the same magnetic order, the pressure changes by +3.92 and −3.55 GPa, which is a bulk modulus of 187 GPa. Each 1% of volume changes a by 0.29%, b by 0.32% and c by 0.39%, and the angles too.", "The integral of the spin density's size, which is 0.19 μB per atom, changes by −3.41% when squeezed and by +3.56% when stretched, so d ln m/d ln V is 1.74. The net moment changes by −0.035 and +0.035 μB per formula unit.", "The remaining notes are on the crystal's structure and ground state.", "DFT often gives a metal weak moments that the real one lacks, so this one's may not be real."]}, "run_times": {"this_property": ["r²SCAN relaxation in a fixed cell, 7 runs (8 atoms, 924 k-points, spin-polarised): from 18 s (1 step) to 2.3 min (6 steps) on 16 vCPUs, summing to 7.4 min."]}}